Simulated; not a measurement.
{"formula": "Co", "space_group": "Fm-3m", "property": "a calculation that gave no result", "of": {"calculation": "a random alloy's supercell", "settings": {"element": "Co", "by": "Cu", "share": 0.75}}, "method": {"name": "a random alloy's supercell, for the crystal as relaxed in r²SCAN", "program": "dft"}, "notes": ["The remaining notes are on the crystal's structure and ground state.", "A real form can lie above another if it is made at high pressure or temperature. DFT can also misrank two forms, as r²SCAN puts rutile above anatase, and hcp Co above bcc.", "r²SCAN can give a metal moments that are too large, or that the real one lacks, and can choose the wrong order."], "structure": {"cell": {"a": 3.513}, "sites": [["Co", "4a", 0, 0, 0]], "relaxed_in": "r²SCAN", "starting_structure": "a measured one from the Crystallography Open Database"}, "ground_state": {"method": "r²SCAN", "program": "dft", "energy_above_hull_meV_per_atom": 6, "magnetic_order": "ferromagnetic"}, "notes_on_the_results": {"notes": ["It was stopped before it finished.", "The remaining notes are on the crystal's structure and ground state.", "The crystal lies 6 meV per atom above another structure of this formula, one from the Materials Project in space group Im-3m."]}, "run_times": {"this_calculation": ["The learned potential PET-MAD, first guess at the structure, which DFT may not use (1 atom): 6 s on 4 vCPUs (AMD EPYC).", "r²SCAN single point, 3 runs (1 atom): from 1 s (17×17×17 k-mesh, light settings) to 5 s (17×17×17 k-mesh, spin-polarised, light settings) on 4 vCPUs (Intel Xeon), summing to 8 s.", "r²SCAN relaxation, 2 runs (1 atom): 3 s (20×20×20 k-mesh, 3 steps) and 11 s (26×26×26 k-mesh, 4 steps) on 4 vCPUs.", "r²SCAN single point with band energies (1 atom, 16×16×16 k-mesh, bands at 515 k-points): 2 s on 4 vCPUs (AMD EPYC).", "The learned potential PET-OMat, relaxations of the shaken end members, with the choice of their supercell (63 atoms): 24 s on 4 vCPUs (AMD EPYC).", "icet and the learned potential PET-OMat, search for a special quasirandom structure, and its relaxation to start DFT from (63 atoms): 28 s on 4 vCPUs (AMD EPYC).", "r²SCAN relaxation, with its SCF unconverged, 2 runs (63 atoms, 4×4×4 k-mesh, spin-polarised): 3.5 to 7.2 h each on 16 vCPUs (AMD EPYC).", "r²SCAN relaxation, out of memory (63 atoms, 4×4×4 k-mesh, spin-polarised): 12 s on 32 vCPUs (AMD EPYC).", "Together these used 172 vCPU-hours."]}}